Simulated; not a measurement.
{"formula": "LaBrCl2", "space_group": "P2_1/m", "property": "spin–orbit splittings at the band edges", "method": {"name": "r²SCAN with spin–orbit coupling", "program": "dft", "known_error": "In our tests on 11 semiconductors with no atom heavier than tellurium, r²SCAN's split-off energies were typically 5% under the measured ones (in Carrier and Wei, arXiv:cond-mat/0403409), while its gaps are usually too narrow, and its spin splittings have had only one test against measurement (Sakano et al., arXiv:1205.3005)."}, "notes": ["The bands, and so the gap, were made self-consistent with spin–orbit coupling, with no atom moved.", "The crystal has an inversion, which with time reversal keeps every level twofold, so no band's spins are split.", "Coordinates of k are in the reciprocal axes of the conventional cell.", "The remaining notes are on the crystal's structure and ground state.", "The gap of a halide in r²SCAN+rVV10 is typically 25 to 35% too narrow, by our tests."], "structure": {"cell": {"a": 7.367, "b": 4.414, "c": 7.659, "beta": 117.27}, "sites": [["La", "2e", 0.1694, 0.25, 0.3351], ["Br", "2e", 0.7791, 0.25, 0.9233], ["Cl", "2e", 0.1052, 0.25, 0.6884], ["Cl", "2e", 0.5968, 0.25, 0.4019]], "relaxed_in": "r²SCAN+rVV10", "starting_structure": "a calculated one from the Open Quantum Materials Database"}, "values": {"r²SCAN_gap_without_the_coupling_eV": 3.95, "r²SCAN_gap_with_the_coupling_eV": 3.83, "valence_top_at": "Γ", "conduction_bottom_at": "near k = (0, 0.42, 0)", "valence_split_off_energy_eV": 0.41, "valence_spin_splitting_meV": 0, "valence_spin_splitting_coefficient_α_eV_Å": 0, "conduction_spin_splitting_meV": 0, "conduction_spin_splitting_coefficient_α_eV_Å": 0}, "ground_state": {"method": "r²SCAN+rVV10", "program": "dft", "energy_above_hull_meV_per_atom": 0, "magnetic_order": "none"}, "notes_on_the_results": {"notes": ["Without the coupling, the valence edge at Γ has three levels within 178 meV. With it, the second pair of levels there lies 136 meV lower than the first, and the third 496 meV lower. That fits one threefold level which the crystal field has split, with a split-off energy of 408 meV, though the levels' orbitals weren't examined.", "Without the coupling, the conduction edge isn't a threefold level that lies clear of the other bands, so it gets no split-off energy."]}, "run_times": {"this_property": ["r²SCAN single point, 2 runs (8 atoms): 5 s (45 k-points) and 9 s (180 k-points) on 4 vCPUs (AMD EPYC).", "r²SCAN single point with band energies, 2 runs (8 atoms, 45 k-points): 5 s (bands at 18 k-points) and 8 s (bands at 100 k-points) on 4 vCPUs (AMD EPYC).", "r²SCAN+SOC single point with band energies (8 atoms, 45 k-points, with a search for the band edges over many further k-points): 8 s on 16 vCPUs (Intel Xeon).", "Together these used 3.9 vCPU-minutes."]}}